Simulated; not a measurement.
{"material": "amorphous SiO₂/largely crystalline HfO₂ with an oxide layer of 50% Cs and 50% Te", "family": "dipole layers between amorphous silica and largely crystalline hafnia", "design": {"dopant": "Te", "codopant": "Cs", "share": 50}, "added_cations_1e14_per_cm2": {"Cs": 3.63, "Te": 3.63}, "method": "Learned potentials made this structure. NEP89 quenched the two films, and PET-MAD relaxed them, and then, with every mass set to 25 u, melted the middle of the stack at 5000 K, held it at 3200 K for 4.5 ps, cooled it to 1400 K in 9 ps and then to 100 K, and relaxed it. r²SCAN at 500 eV (PAW, Γ point, dipole correction) then relaxed it for up to 12 steps, towards 0.12 eV/Å. Atoms tagged 0 stayed where the potentials put them, and those tagged 2 moved as one body. The undoped stacks' and crystalline oxides' values were calculated beforehand in the DFT code, with the same PAW files. A threshold shift is the vacuum step of a blank, which is the same stack with a layer of HfO₂, less this stack's.", "check_against_measurements": "This method missed its check: for six elements, differences between mean shifts were 0.32 V off, where 0.25 was allowed and predicting no change gives 0.44. That supports a large change's direction, and not its size. The other quantities are unchecked. No measured shift was compared for Cs. No measured shift was compared for Te.", "limits": "There is no silicon channel, gate metal or fixed charge, and the layer was put at the interface by hand. The potentials have no explicit long-range electrostatics. PET-MAD's energies favour large dipoles more than r²SCAN's do, so it probably exaggerates differences between layers. The slab's free faces can set its gap. The melt's height is fixed by an assumed volume for each oxide, which the added thickness mostly repeats.", "note": "This is one small glass. Its step scatters from glass to glass by 0.6 to 1.2 V, depending on the layer, so only the mean of many is a prediction. A state's shares are as the DFT code divides it among the atoms, and another division would give other shares.", "zero_of_the_shifts": "The blank only adds HfO₂ to HfO₂, which should shift nothing, yet its vacuum step lies 0.26 ± 0.05 V from that of the stack with no layer, for an unknown cause. So the zero of these shifts is unsure by about that much, and those from the blank were mostly more negative than the measured ones.", "threshold_shift_of_all_cells_V": {"mean": -1.445, "standard_error": 0.093, "cells": 127, "mean_from_the_stack_with_no_layer": -1.183}, "r2SCAN": {"vacuum_step_hafnia_less_silica_eV": -0.627, "slab_gap_eV": 2.727, "highest_filled_state_shares": {"O": 0.93, "Si": 0.05, "Hf": 0.0, "Te": 0.0, "Cs": 0.02}, "lowest_empty_state_shares": {"O": 0.45, "Si": 0.04, "Hf": 0.02, "Te": 0.48, "Cs": 0.02}, "threshold_shift_V": -0.399, "largest_force_left_eV_per_angstrom": 0.102, "dopants": {"Cs": {"effective_coordination_number": 5.69, "oxygen_bond_angstrom": 3.045, "share_of_its_oxygens_on_Si": 0.56, "share_of_its_oxygens_on_Hf": 0.41}, "Te": {"effective_coordination_number": 2.89, "oxygen_bond_angstrom": 1.886, "share_of_its_oxygens_on_Si": 0.17, "share_of_its_oxygens_on_Hf": 0.67}}, "Si_O_Si_bridges": 46, "oxygens_on_one_Si": 4, "O_O_bonds": 0}, "structure_from_the_learned_potentials": {"cell_angstrom": [10.5, 10.5, 30.0], "elements": "O Si O Si O O O O O O Si O Si O O O O Si O Si O O O Si O O Si O O O O Si Si Si O O Si O Si O O O O O O O Si Si Si O Si O Si Si O Si O O O O Si O Si Si O O O O O O Si O O Hf O O O O O O O Hf O O Hf O O Hf Hf Hf Hf O O O O O Hf O O O O O Hf O Hf Hf Hf O Hf O Hf Hf O O O Hf O Hf Hf O O O O Hf O O O O O O Hf O O Hf O O Hf O O Hf Hf O O O O O O O O Te Cs O Te Te Cs O Te Cs Cs O O O", "tags": "100011000101101101011011100110011111000111001110001001111000010000000100112112122211122211122211212112212121122112112112212212222112221121122211111111111111111111", "positions_angstrom": [[0.918, 3.789, 9.616], [8.499, 0.38, 6.306], [6.005, 5.307, 7.898], [9.253, 5.872, 6.841], [3.03, 0.346, 19.136], [7.096, 3.521, 9.668], [2.183, 1.842, 8.086], [8.112, 10.235, 7.749], [0.698, 2.908, 6.166], [6.443, 8.881, 9.008], [9.8, 2.844, 7.013], [5.29, 8.049, 11.118], [1.065, 2.167, 9.218], [5.594, 0.103, 7.279], [6.273, 6.765, 13.17], [7.128, 9.768, 11.462], [1.512, 9.627, 7.755], [6.684, 8.478, 10.517], [10.091, 1.973, 8.35], [8.944, 6.634, 9.654], [4.555, 4.122, 9.777], [7.318, 10.379, 5.294], [6.344, 0.881, 9.682], [7.66, 3.347, 11.149], [4.886, 0.628, 12.04], [7.854, 5.862, 6.008], [1.434, 7.113, 5.992], [7.033, 2.021, 11.897], [2.572, 8.07, 9.795], [1.994, 0.681, 5.726], [9.397, 4.352, 7.379], [7.663, 5.865, 13.141], [10.244, 4.166, 10.628], [10.44, 6.649, 11.93], [9.06, 6.703, 12.81], [2.821, 9.497, 11.871], [5.011, 2.874, 6.091], [5.503, 6.865, 5.79], [4.252, 7.87, 5.798], [7.685, 7.231, 10.467], [7.394, 4.625, 12.145], [0.382, 5.079, 11.84], [9.069, 6.907, 8.104], [4.816, 9.271, 5.082], [10.201, 7.266, 10.44], [1.197, 7.562, 12.3], [5.001, 7.608, 12.639], [2.5, 8.381, 8.147], [2.096, 2.129, 6.482], [8.59, 2.023, 6.283], [2.544, 7.968, 11.438], [5.71, 4.23, 5.51], [5.738, 3.947, 8.774], [3.849, 10.194, 12.885], [3.556, 6.929, 12.288], [6.324, 0.712, 11.297], [1.306, 1.436, 10.58], [1.685, 7.072, 7.611], [0.053, 6.23, 5.873], [9.991, 10.393, 6.0], [1.025, 9.971, 6.225], [9.091, 5.081, 9.951], [6.66, 10.376, 8.461], [6.28, 5.552, 6.297], [3.852, 8.416, 7.265], [5.303, 1.534, 5.209], [3.381, 3.003, 6.057], [5.571, 2.79, 7.635], [1.128, 8.597, 5.397], [9.279, 2.996, 11.214], [5.718, 0.02, 5.656], [2.946, 6.941, 5.306], [1.216, 10.434, 21.08], [7.953, 9.287, 19.74], [6.437, 9.169, 23.098], [6.406, 5.447, 19.236], [1.102, 2.514, 20.957], [6.434, 3.923, 23.099], [0.906, 9.823, 17.442], [8.187, 3.596, 24.91], [8.187, 8.848, 24.911], [4.685, 5.037, 23.392], [4.658, 0.04, 21.148], [9.824, 5.02, 19.197], [9.97, 1.318, 20.707], [9.935, 9.171, 23.094], [1.193, 1.154, 24.857], [8.185, 10.286, 23.384], [7.941, 4.134, 19.266], [2.954, 1.504, 20.795], [1.184, 4.003, 19.496], [9.939, 1.196, 22.903], [4.687, 1.154, 24.857], [2.933, 3.924, 23.1], [6.204, 6.807, 16.384], [2.934, 5.548, 19.45], [4.687, 10.284, 23.385], [8.316, 7.703, 20.871], [1.184, 3.594, 24.918], [5.412, 9.632, 17.214], [5.983, 8.267, 19.994], [6.436, 6.447, 22.908], [2.935, 7.7, 24.489], [8.124, 5.198, 21.179], [2.935, 2.448, 24.484], [4.665, 4.144, 19.71], [9.936, 2.45, 24.485], [9.661, 10.386, 19.238], [1.458, 9.297, 19.283], [1.181, 8.848, 24.912], [1.186, 5.035, 23.392], [9.952, 6.37, 20.77], [6.531, 0.206, 19.297], [2.938, 1.201, 22.897], [8.172, 0.097, 21.316], [4.677, 9.588, 19.235], [4.682, 3.594, 24.913], [6.495, 6.569, 20.872], [10.118, 0.788, 17.329], [9.939, 3.92, 23.098], [8.179, 1.158, 24.855], [7.868, 4.444, 17.202], [1.192, 6.407, 24.861], [1.184, 10.287, 23.384], [0.329, 7.723, 19.652], [2.94, 6.45, 22.905], [2.934, 9.175, 23.102], [9.935, 6.446, 22.908], [8.188, 6.406, 24.863], [4.47, 4.652, 17.497], [6.444, 1.537, 20.78], [6.434, 1.197, 22.899], [4.687, 8.844, 24.911], [6.437, 7.698, 24.489], [0.617, 1.472, 15.632], [8.333, 2.535, 20.555], [9.936, 7.703, 24.487], [4.897, 5.33, 21.296], [4.691, 2.603, 21.122], [6.434, 2.449, 24.482], [8.188, 5.036, 23.39], [4.686, 6.404, 24.867], [10.439, 2.295, 18.66], [2.977, 2.998, 19.322], [7.989, 8.437, 17.863], [0.993, 5.137, 21.202], [2.986, 0.589, 13.938], [1.58, 4.733, 17.406], [6.247, 2.915, 19.188], [6.48, 5.026, 16.053], [3.678, 1.801, 16.651], [4.738, 8.957, 13.548], [3.04, 5.927, 17.618], [0.973, 1.141, 13.789], [3.23, 3.605, 11.922], [0.101, 10.09, 13.544], [7.084, 9.246, 16.432], [9.9, 10.115, 10.463], [10.016, 6.692, 16.497], [7.9, 5.372, 14.659], [3.164, 8.291, 18.97], [8.243, 0.315, 16.658]]}, "structure_after_r2SCAN": {"cell_angstrom": [10.5, 10.5, 30.0], "elements": "O Si O Si O O O O O O Si O Si O O O O Si O Si O O O Si O O Si O O O O Si Si Si O O Si O Si O O O O O O O Si Si Si O Si O Si Si O Si O O O O Si O Si Si O O O O O O Si O O Hf O O O O O O O Hf O O Hf O O Hf Hf Hf Hf O O O O O Hf O O O O O Hf O Hf Hf Hf O Hf O Hf Hf O O O Hf O Hf Hf O O O O Hf O O O O O O Hf O O Hf O O Hf O O Hf Hf O O O O O O O O Te Cs O Te Te Cs O Te Cs Cs O O O", "tags": "100011000101101101011011100110011111000111001110001001111000010000000100112112122211122211122211212112212121122112112112212212222112221121122211111111111111111111", "positions_angstrom": [[0.948, 3.788, 9.597], [8.499, 0.38, 6.306], [6.005, 5.307, 7.898], [9.253, 5.872, 6.841], [3.589, 0.196, 19.22], [7.097, 3.518, 9.667], [2.183, 1.842, 8.086], [8.112, 10.235, 7.749], [0.698, 2.908, 6.166], [6.423, 8.882, 9.009], [9.8, 2.844, 7.013], [5.358, 7.975, 11.146], [1.07, 2.168, 9.215], [5.594, 0.103, 7.279], [6.324, 6.666, 13.228], [7.174, 9.741, 11.442], [1.512, 9.627, 7.755], [6.715, 8.454, 10.503], [10.091, 1.973, 8.35], [8.982, 6.628, 9.651], [4.549, 4.127, 9.761], [7.318, 10.379, 5.294], [6.346, 0.874, 9.686], [7.699, 3.332, 11.136], [4.966, 0.579, 12.082], [7.854, 5.862, 6.008], [1.434, 7.113, 5.992], [7.095, 1.994, 11.885], [2.609, 8.078, 9.793], [1.994, 0.681, 5.726], [9.397, 4.352, 7.379], [7.749, 5.806, 13.167], [10.281, 4.165, 10.619], [10.478, 6.651, 11.913], [9.088, 6.711, 12.767], [2.906, 9.461, 11.89], [5.011, 2.874, 6.091], [5.503, 6.865, 5.79], [4.252, 7.87, 5.798], [7.718, 7.22, 10.439], [7.444, 4.598, 12.137], [0.422, 5.079, 11.828], [9.069, 6.907, 8.104], [4.816, 9.271, 5.082], [10.246, 7.264, 10.417], [1.239, 7.562, 12.287], [5.071, 7.523, 12.662], [2.5, 8.381, 8.147], [2.096, 2.129, 6.482], [8.59, 2.023, 6.283], [2.6, 7.943, 11.44], [5.71, 4.23, 5.51], [5.738, 3.947, 8.774], [3.949, 10.118, 12.915], [3.6, 6.891, 12.294], [6.377, 0.686, 11.296], [1.338, 1.442, 10.572], [1.685, 7.072, 7.611], [0.053, 6.23, 5.873], [9.991, 10.393, 6.0], [1.025, 9.971, 6.225], [9.129, 5.077, 9.943], [6.66, 10.376, 8.461], [6.28, 5.552, 6.297], [3.852, 8.416, 7.265], [5.303, 1.534, 5.209], [3.381, 3.003, 6.057], [5.571, 2.79, 7.635], [1.128, 8.597, 5.397], [9.318, 2.985, 11.184], [5.718, 0.02, 5.656], [2.946, 6.941, 5.306], [1.756, 10.277, 21.134], [8.491, 9.121, 19.803], [6.998, 8.991, 23.162], [6.981, 5.279, 19.294], [1.636, 2.357, 21.015], [6.996, 3.744, 23.163], [1.461, 9.828, 17.498], [8.749, 3.418, 24.974], [8.748, 8.669, 24.975], [5.246, 4.858, 23.456], [5.217, -0.134, 21.213], [10.37, 4.907, 19.243], [10.508, 1.158, 20.808], [10.497, 8.992, 23.158], [1.755, 0.976, 24.921], [8.747, 10.107, 23.448], [8.508, 3.966, 19.336], [3.497, 1.351, 20.876], [1.718, 3.859, 19.566], [10.5, 1.018, 22.967], [5.249, 0.976, 24.921], [3.494, 3.745, 23.164], [6.671, 6.605, 16.511], [3.519, 5.414, 19.528], [5.248, 10.106, 23.449], [8.86, 7.536, 20.922], [1.745, 3.416, 24.982], [5.924, 9.534, 17.276], [6.526, 8.087, 20.039], [6.997, 6.268, 22.972], [3.497, 7.522, 24.553], [8.692, 5.033, 21.235], [3.497, 2.269, 24.548], [5.22, 3.973, 19.776], [10.498, 2.272, 24.549], [10.186, 10.252, 19.302], [1.988, 9.184, 19.321], [1.743, 8.669, 24.976], [1.747, 4.856, 23.456], [10.508, 6.233, 20.827], [7.077, 0.035, 19.362], [3.5, 1.022, 22.961], [8.722, -0.084, 21.377], [5.22, 9.418, 19.306], [5.243, 3.416, 24.977], [7.052, 6.393, 20.936], [10.568, 0.692, 17.436], [10.5, 3.741, 23.162], [8.74, 0.979, 24.919], [8.387, 4.272, 17.236], [1.753, 6.228, 24.925], [1.746, 10.108, 23.448], [0.867, 7.602, 19.697], [3.502, 6.272, 22.969], [3.496, 8.996, 23.166], [10.497, 6.268, 22.972], [8.749, 6.228, 24.927], [4.993, 4.472, 17.581], [6.99, 1.367, 20.848], [6.996, 1.018, 22.963], [5.248, 8.666, 24.975], [6.998, 7.52, 24.553], [0.946, 1.458, 15.7], [8.88, 2.377, 20.65], [10.498, 7.524, 24.551], [5.465, 5.151, 21.356], [5.238, 2.432, 21.182], [6.995, 2.271, 24.546], [8.749, 4.858, 23.454], [5.248, 6.225, 24.931], [10.926, 2.201, 18.721], [3.509, 2.848, 19.401], [8.514, 8.321, 17.887], [1.539, 4.989, 21.25], [3.104, 0.509, 13.982], [2.134, 4.64, 17.49], [6.812, 2.748, 19.264], [6.918, 4.833, 16.177], [4.017, 1.617, 16.705], [4.82, 8.875, 13.568], [3.607, 5.798, 17.708], [1.143, 1.097, 13.867], [3.326, 3.584, 11.929], [0.25, 10.058, 13.686], [7.585, 9.149, 16.495], [9.956, 10.123, 10.612], [10.458, 6.437, 16.509], [8.136, 5.257, 14.626], [3.676, 8.15, 18.991], [8.704, 0.214, 16.724]]}, "run_times": ["melt and quench of 2 cells with the learned potential PET-MAD, 64 runs (162 atoms): 2,031 to 5,428 s each on 4 vCPUs (AMD EPYC, Intel Xeon).", "r²SCAN relaxation, 127 runs (162 atoms): 138 to 1,164 s each on 16 vCPUs (AMD EPYC, Intel Xeon).", "HSE06 single point, 4 runs (162 atoms): 661 to 1,314 s each on 16 vCPUs (AMD EPYC, Intel Xeon)."]}